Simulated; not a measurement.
{"formula": "InPO4", "space_group": "C222_1", "property": "refractive index and optical absorption", "method": {"name": "r²SCAN by independent particles, moved to HSE06's gap, without excitons, local fields, phonons or spin–orbit coupling", "program": "dft", "known_error": "In our tests on 54 crystals with direct gaps over 1.2 eV, it missed the refractive index measured below the gap by 3% on average, while Abbe numbers were about a quarter too high, and absorption near the edge was often only half the measured."}, "notes": ["The remaining notes are on the crystal's structure and ground state.", "The gap in r²SCAN is typically 20 to 30% too narrow, by our tests."], "caution": "The crystal's structure or ground state is in some doubt; see the notes after the results.", "values": {"refractive_index_at_long_wavelengths": 1.68, "electronic_permittivity": 2.82, "refractive_index_at_589_nm": 1.7, "refractive_index_at_589_nm_by_polarisation": {"along a": 1.66, "along b": 1.72, "along c": 1.71}, "birefringence_at_long_wavelengths": 0.053, "birefringence_at_589_nm": 0.055, "abbe_number": 52, "onset_of_direct_absorption_at_1_per_μm_eV": 5.61, "onset_above_band_gap_eV": 0.83, "onset_of_direct_absorption_at_10_per_μm_eV": 6.31, "direct_absorption_at_589_nm_per_μm": 0, "efficiency_of_an_ideal_solar_cell_0.5_μm_thick_by_direct_absorption_percent": 0.0}, "measured": ["Measured on InPO4 (orthorhombic, Cmcm): refractive index 1.608 (least principal value).", "Measured on InPO4 (orthorhombic, Cmcm): refractive index 1.618 (middle principal value).", "Measured on InPO4 (orthorhombic, Cmcm): refractive index 1.623 (greatest principal value)."], "structure": {"cell": {"a": 5.564, "b": 7.625, "c": 7.607}, "sites": [["In", "4b", 0, 0.1984, 0.25], ["P", "4a", 0.3915, 0, 0], ["O", "8c", -0.0474, 0.3337, 0.4826], ["O", "8c", 0.2386, 0.0064, 0.169]], "relaxed_in": "r²SCAN", "starting_structure": "a calculated one from the Alexandria database"}, "ground_state": {"method": "r²SCAN", "program": "dft", "energy_above_hull_meV_per_atom": 113, "magnetic_order": "none"}, "notes_on_the_results": {"notes": ["Every transition is moved up by 1.22 eV, which makes the least direct gap 5.19 eV, as in HSE06. The band gap in HSE06 is 4.78 eV, and without phonons nothing is absorbed between the two.", "The transition across r²SCAN's least direct gap, at Γ, is weak: its Kane energy 2|p|²/m is 0.11 eV, as a mean over polarisations (0.00 along a, 0.33 along b and 0.00 along c). The first transition at that point whose mean Kane energy is 1 eV or more lies 0.70 eV higher.", "Direct absorption that is under 1 per μm, but can still matter in a thick piece, begins at the least direct gap of 5.19 eV.", "Some polarisation reaches 1 per μm at 5.56 eV, and at 5.90 eV all of them do, a spread of 0.34 eV. By axis, it is first reached at 5.71 eV along a, 5.90 eV along b and 5.56 eV along c.", "Up to 12 eV, the mean ε₂, smoothed by 0.1 eV, has peaks of 2.4 at 7.3 eV, 1.2 at 9.4 eV and 3.6 at 11.4 eV.", "The onsets share the error of HSE06's gap. In our tests on crystals other than halides to which it gave 4 to 6 eV, HSE06 missed 14 measured band gaps by 0.4 eV on average, nearly always too narrow, and 28 edges of absorption by as much, either way.", "The remaining notes are on the crystal's structure and ground state.", "The crystal's relaxation moved far from the starting structure.", "The crystal lies 113 meV per atom above another structure of this formula, a measured one (COD 2310636) in space group Cmcm."]}, "run_times": {"this_property": ["HSE06 single point with band energies (12 atoms, 32 k-points, bands at 1 k-point): 20 s on 16 vCPUs (Intel Xeon).", "r²SCAN single point with independent-particle optics (12 atoms, 108 k-points, 78 bands, k·p interpolation between the k-points): 49 s on 4 vCPUs (Intel Xeon).", "r²SCAN single point with independent-particle optics (12 atoms, 108 k-points, 1 k-point for the optics, 21 empty bands): 19 s on 4 vCPUs (Intel Xeon).", "Together these used 9.9 vCPU-minutes."]}}